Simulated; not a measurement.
{"formula": "Ba2Au4Zn3Sn", "space_group": "P-4m2", "property": "Mössbauer parameters", "of": {"nucleus": "197Au"}, "method": {"name": "r²SCAN", "program": "dft", "known_error": "Those of linear gold(I) were 11 to 38% too small, and those of square-planar gold(III) up to 1.9 mm/s off, most of all where the measured one is near zero."}, "notes": ["Spin–orbit coupling is left out, which can move the gradients at and beside Au and Sn. In our tests it moved some heavy elements' by next to nothing, and Bi's in Bi₂Se₃ by over half.", "The line was fitted to shifts from −1.47 to +2.45 mm/s, so one outside that range may be further off."], "structure": {"cell": {"a": 4.73, "c": 10.508}, "sites": [["Ba", "2g", 0, 0.5, 0.24], ["Au", "1a", 0, 0, 0], ["Au", "1b", 0.5, 0.5, 0], ["Au", "2g", 0, 0.5, 0.6357], ["Zn", "1c", 0.5, 0.5, 0.5], ["Zn", "2g", 0, 0.5, 0.8843], ["Sn", "1d", 0, 0, 0.5]], "relaxed_in": "r²SCAN", "starting_structure": "a calculated one from the Alexandria database"}, "values": {"sites": {"Au1": {"isomer_shift_mm_per_s": null, "quadrupole_splitting_mm_per_s": 2.5, "Vzz_1e21_V_per_m2": 23.6, "asymmetry": 0, "Vzz_axis": "along c"}, "Au2": {"isomer_shift_mm_per_s": null, "quadrupole_splitting_mm_per_s": 2.4, "Vzz_1e21_V_per_m2": 22.7, "asymmetry": 0, "Vzz_axis": "along c"}, "Au3": {"isomer_shift_mm_per_s": null, "quadrupole_splitting_mm_per_s": 2.22, "Vzz_1e21_V_per_m2": 20.8, "asymmetry": 0.18, "Vzz_axis": "at right angles to c"}}}, "ground_state": {"method": "r²SCAN", "program": "dft", "energy_above_hull_meV_per_atom": 33, "magnetic_order": "none"}, "notes_on_the_results": {"notes": ["The parameters are for atoms at rest. Velocities are for the γ ray of 77.3 keV. The splitting has the sign of eQVzz, for the ground level's tabulated quadrupole moment Q of +547 mb (Stone, IAEA, INDC(NDS)-0833, 2021). A site's number counts its element's sites in the structure's order.", "At Au1 the isomer shift comes out as +5.15 mm/s.", "At Au2 the isomer shift comes out as +5.02 mm/s.", "At Au3 the isomer shift comes out as +4.37 mm/s.", "By Löwdin's projections in the DFT code, Au1's d orbitals hold 9.77 electrons, and dxy + dx²−y² − (dxz + dyz)/2 − dz² is 0.00, with z along the axis of Vzz; Au2's d orbitals hold 9.77 electrons, and dxy + dx²−y² − (dxz + dyz)/2 − dz² is 0.00, with z along the axis of Vzz; Au3's d orbitals hold 9.69 electrons, and dxy + dx²−y² − (dxz + dyz)/2 − dz² is −0.01, with z along the axis of Vzz. These counts move charge from anions to cations, so they compare only between sites with like neighbours, and to about 0.03 electron. A positive imbalance makes Vzz more positive, but uneven p orbitals, which aren't counted, often outweigh it.", "The isomer shift is against a source in Pt, from the density at the nucleus by a straight line that is fitted to the measured shifts of 12 sites. It misses those by nearly a fifth of their range, so the shift isn't given as a value."]}, "run_times": {"this_property": ["r²SCAN single point with electric field gradients (10 atoms, 1,690 k-points): 2.9 min on 4 vCPUs (Intel Xeon).", "r²SCAN single point with electric field gradients on a coarser k-mesh as a check (10 atoms, 768 k-points): 62 s on 4 vCPUs (Intel Xeon).", "r²SCAN single point (10 atoms, 384 k-points): 45 s on 4 vCPUs (AMD EPYC).", "Together these used 19 vCPU-minutes."]}}